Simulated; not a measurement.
{"film": "amorphous In–Ga–Zn oxide (In:Ga:Zn = 5:1:3)", "defect": "an oxygen vacancy", "method": "Plane-wave PAW DFT in VASP 6.6.1, with the potentials In_d, Ga_d_GW, Zn, O and H, at 450 eV, in a periodic amorphous cell of about 72 metal atoms, made self-consistent at the one k-point (¼, ¼, ¼). Each run begins with a rough one in PBEsol, which in a charged cell gives a BRMIX warning, as it starts from neutral atoms. Every run is a single point at a structure that r²SCAN relaxed in our DFT code, in a cell that a learned potential had quenched. A defect's structure is a minimum from a search about one site. It needn't be the lowest there, nor its charge the stable one. The cell has one defect for about 100 O, and a uniform background cancels any charge. Its O are matched to the perfect film's by the least movement, which also names any vacant site, and a distance from the defect is from the nearest of that site and its H. r²SCAN and LAK are meta-GGAs, and HSE06 is a screened hybrid. A shift is a core electron's binding energy, as XPS sees it, less its element's mean in the perfect cell. An initial-state shift has no hole, and is that of the depth of r²SCAN's 1s level, for the metals too. A shift with the hole comes from the cost in total energy of taking an electron from one atom's O 1s, In 3d, Ga 2p or Zn 2p shell and out of the cell, while the valence electrons relax, without spin, and the atoms and the other core electrons are held. That cost less the 1s level's depth is set against its mean over eight O, or two atoms of that metal, drawn at random from the perfect cell, and the difference is added to the initial-state shift. A defect's cell is aligned with the perfect one on the levels of the half of the atoms that lie furthest from the defect. The atoms described are any hydroxyl's O, the nearest metal to any H on metal and, where electrons are trapped, the nearby metal or pair of metals whose spheres gain most s electrons in r²SCAN. Beside an H, those must also match the metals that hold the electrons in our DFT code. If that leaves no O or no metal, the most changed one is added, which is that within 4 Å whose 1s level the defect moves most, up or down. In, Ga and Zn count as bonded to O within 2.65, 2.35 and 2.5 Å, and to H within 2.45, 2.2 and 2.25, and H to O within 1.3.", "film's_making": "The film is modelled by 6 cubic, periodic and stoichiometric cells of 168 atoms, with no surface and no hydrogen of their own. A learned potential cooled each from a melt, at 10 K/ps from 1,900 to 700 K, at no pressure. 2 more of this film's cells were dropped for beginning to crystallise. r²SCAN relaxed the cells to zero pressure, though a cube keeps a shear stress of about 1 GPa, and aged them: it put a vacancy (neutral, and +2) or a proton at each O, or a hydride beside each metal atom, relaxed, undid that and relaxed again, and kept any form that was over 0.04 eV lower with no O–O or metal–metal bond. A wider search can still find lower ones. A sputtered or ALD film isn't made so, and its structure may differ.", "known_errors": "An initial-state shift can have the wrong sign beside a defect: in our first 450 or so defects, r²SCAN's hole added 0.4 to 1.0 eV at a hydroxyl, and took 0.3 to 1.0 eV from a metal with trapped electrons, 0.2 ± 0.1 from a hydride's metal and 0.1 ± 0.2 from an O beside a vacancy. Beside a charged defect that was alone, with no free carriers, the shifts would be roughly 0.2 eV higher for each positive charge and lower for each negative one, which can be 100% of them, and that isn't added. The few drawn atoms leave the zero of the shifts with a hole unsure by about 0.04 eV, or 8% of a shift of 0.5 eV. In five defects' cells, a cutoff of 600 eV or four k-points moved r²SCAN's shifts by at most 0.01 eV, or 2% of their mean size. Between gases, such shifts were within about 5% of those of PySCF with all electrons, though each metal had only two or three gases. No larger cell was tried, and no second code has repeated a film.", "lab_check": "Against hydroxyls' measured O 1s shifts in eight crystalline hydroxides and oxyhydroxides, r²SCAN's were 14% (0.16 eV) off on average, mostly too small, which passes our bar of 25%. LAK's and HSE06's were 12% off. In amorphous InGaZnO₄, ZnGa₂O₄ and ZnAl₂O₄, seven separations of O 1s from a metal's line, less the same in that metal's own oxide, were 92% (0.23 eV) off in r²SCAN, which misses that bar, though the sources themselves scatter by 0.1 to 0.3 eV. The shifts of metal–metal bonds in GaSe and InSe had the right sign and were 33% too small, but are too few for a test. No shift at a vacancy or a hydride was checked.", "series": "XPS shifts: oxygen vacancies in amorphous In–Ga–Zn oxide (In:Ga:Zn = 5:1:3)", "cell": {"name": "cell 5, site 83", "atoms_with_no_defect": "In40 Ga8 Zn24 O96", "side_Å": 12.97, "film's_density_g/cm³": 6.31}, "charge": "+2", "metals_about_the_vacant_site_in_the_perfect_film": "InGaZn", "atoms_within_4_Å_of_the_defect_or_described_below,_by_their_numbers_in_this_cell,_xyz_in_Å": "the vacant site: 0.00 0.00 0.00; O 126: 1.27 0.81 0.89; Ga 47: -1.22 -1.18 -0.50; O 95: 0.72 -1.66 -0.61; Zn 48: -0.18 1.93 0.68; In 10: 2.32 -0.34 -0.46; O 160: -2.53 0.12 -0.32; O 158: -1.26 -2.14 1.04; O 98: 1.80 0.60 -2.29; O 136: -1.34 -1.71 -2.27; O 121: -0.94 1.28 -2.87; Zn 69: 0.08 -0.41 -3.28; In 20: 0.65 -3.13 1.04; O 150: -1.70 2.92 0.03; O 99: -0.85 2.12 2.60; O 157: 0.82 3.33 -0.78; Zn 68: 2.45 1.69 2.10; In 17: -2.67 1.92 -1.56; Zn 63: 0.27 -2.96 -2.12; In 30: 0.85 2.38 -2.66; O 91: 3.18 -1.48 1.25; Zn 61: 2.29 -0.87 2.99; O 149: 1.06 -2.33 2.93", "atoms": [{"line": "O 1s of atom 157", "is": "the most changed O within 4 Å", "neighbours_(and_how_many_O_each_metal_has)": "Ga at 1.85 Å (4 O), Zn at 2.04 Å (4 O), In at 2.11 Å (5 O), Zn at 2.26 Å (4 O)", "from_the_defect_Å": 3.52, "in_the_perfect_film": "Ga at 1.97 Å (5 O), Zn at 2.04 Å (4 O), In at 2.09 Å (5 O), In at 2.33 Å (7 O)", "moved_from_there_Å": 1.04, "initial-state_shift_in_r²SCAN_eV": 0.36, "of_which_the_change_from_the_perfect_film_eV": 0.34, "shift_with_the_hole_eV": {"r²SCAN": 0.44, "LAK": 0.45, "HSE06": 0.46}}, {"line": "Ga 2p of atom 47", "is": "the most changed metal within 4 Å", "neighbours": "O at 1.82, 1.85, 1.85 and 2.00 Å; nearest metal Zn at 2.83 Å", "from_the_defect_Å": 1.77, "in_the_perfect_film": "O at 1.79, 1.83, 1.83 and 1.87 Å; nearest metal Zn at 3.07 Å", "moved_from_there_Å": 0.27, "initial-state_shift_in_r²SCAN_eV": 0.42, "of_which_the_change_from_the_perfect_film_eV": 0.84, "shift_with_the_hole_eV": {"r²SCAN": 0.35, "LAK": 0.37, "HSE06": 0.39}}], "other_atoms_within_4_Å": {"columns": "the atom (and its neighbours), its distance from the defect in Å, its initial-state shift in r²SCAN, and the change in that from the perfect film, in eV", "rows": ["O 126 (InZn2, was InGaZn2) 1.75 -0.16 0.03", "O 95 (In2GaZn, was In3Zn) 1.91 0.21 0.19", "Zn 48 (4 O) 2.05 0.60 0.67", "In 10 (5 O, was 6 O) 2.39 -0.12 0.33", "O 160 (In2Ga) 2.55 0.26 0.23", "O 158 (InGaZn) 2.69 -0.20 0.04", "O 98 (In2Zn2) 2.97 -0.07 0.05", "O 136 (GaZn3) 3.14 0.16 -0.18", "O 121 (In2Zn2) 3.28 -0.18 0.14", "Zn 69 (5 O) 3.31 0.11 0.15", "In 20 (6 O) 3.36 -0.32 -0.07", "O 150 (In2Zn2) 3.38 -0.02 -0.24", "O 99 (In2Zn2) 3.46 0.01 -0.27", "Zn 68 (4 O, was 5 O) 3.64 0.01 0.23", "In 17 (6 O) 3.64 -0.43 0.04", "Zn 63 (4 O) 3.65 0.57 0.19", "In 30 (5 O) 3.67 0.10 0.06", "O 91 (In3Zn, was In2Zn2) 3.73 0.07 0.33", "Zn 61 (4 O) 3.87 0.20 0.09", "O 149 (In2Zn) 3.89 -0.27 -0.19"]}, "initial-state_shifts_in_r²SCAN_of_the_cell's_95_O": {"mean_change_from_the_perfect_film_of_the_12_within_4_Å_eV": 0.04, "greatest_eV": {"here": 0.88, "at_the_same_sites_in_the_perfect_film": 0.98}, "number_over_+0.8_eV": {"here": 2, "at_the_same_sites_in_the_perfect_film": 2}}, "rough_addition_to_the_shifts_beside_the_defect_if_it_were_alone,_with_no_background_or_free_carriers,_as_a_point_charge_in_the_film's_calculated_static_permittivity_eV": 0.36, "mean_seconds_for_one_hole_on_16_vCPUs,_with_the_last_two_starting_from_r²SCAN's_orbitals": {"the start in PBEsol": 250, "r²SCAN": 438, "LAK": 573, "HSE06": 2540}, "run_times": ["r²SCAN ground state, with core levels and field gradients, in VASP, 2 runs (167 to 168 atoms): 599 to 848 s each on 16 vCPUs (AMD EPYC, Intel Xeon).", "single points with a core hole in r²SCAN, then LAK, then HSE06, in VASP, 2 runs (167 atoms): 3,481 to 4,125 s each on 16 vCPUs (AMD EPYC).", "LAK ground state, with core levels and field gradients, in VASP (167 atoms): 1,043 s on 16 vCPUs (AMD EPYC).", "HSE06 ground state, with core levels and field gradients, in VASP (167 atoms): 2,154 s on 16 vCPUs (AMD EPYC)."]}